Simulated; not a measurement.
{"formula": "Rb2GdGaSi4O12", "space_group": "C2/c", "property": "relaxed structure and formation energy", "method": {"name": "r²SCAN", "program": "dft", "known_error": "On oxides and halides in our tests, it missed measured formation enthalpies by 0.07 eV per atom and volumes by 1% on average. Its competing phases and elements may have used any of our builds. Put on one zero, their energies agreed within 0.13 meV per atom in nine of ten, but about one magnetic run in fifty ended in another state."}, "notes": ["A learned potential took the relaxation's first steps, and DFT finished it. No distortion of lower symmetry was looked for, except any that an order of spins or orbitals brings, so the crystal may be unstable against one.", "The hull is built from a list of measured and predicted phases of these elements, in the same method. Most of those were relaxed by a learned potential and then loosely by DFT, which in a few left the potential's cell as it was.", "A label such as Rb1 counts that element's sites, in the structure's order.", "Our list of phases has no other structure of this formula, so none was compared.", "The gap in r²SCAN is typically 20 to 30% too narrow, by our tests.", "r²SCAN can choose the wrong magnetic order, or give one to a crystal that really has none."], "caution": "Some of these results are doubtful; see the notes after them.", "structure": {"cell": {"a": 26.994, "b": 7.323, "c": 14.933, "beta": 123.27}, "sites": [["Rb", "8f", 0.0353, 0.2355, 0.4545], ["Rb", "8f", 0.1916, 0.0049, 0.9657], ["Gd", "8f", 0.2309, 0.2179, 0.7505], ["Ga", "8f", 0.0697, 0.199, 0.7258], ["Si", "8f", 0.0621, 0.2708, 0.922], ["Si", "8f", 0.1194, 0.1417, 0.1605], ["Si", "8f", 0.1622, 0.4756, 0.2959], ["Si", "8f", 0.1673, 0.4705, 0.508], ["O", "8f", 0.0056, 0.3252, 0.6208], ["O", "8f", 0.0672, 0.1381, 0.8412], ["O", "8f", 0.0729, 0.0105, 0.1652], ["O", "8f", 0.0923, 0.1549, 0.0324], ["O", "8f", 0.0972, 0.4616, 0.9415], ["O", "8f", 0.1126, 0.3442, 0.2005], ["O", "8f", 0.1407, 0.312, 0.772], ["O", "8f", 0.172, 0.2935, 0.5752], ["O", "8f", 0.176, 0.4032, 0.4108], ["O", "8f", 0.1874, 0.0779, 0.2266], ["O", "8f", 0.2119, 0.3651, 0.0736], ["O", "8f", 0.2224, 0.4795, 0.2985]], "relaxed_in": "r²SCAN", "before_relaxation": {"source": "a measured one from the Crystallography Open Database", "space_group": "C2/c", "cell": {"a": 26.962, "b": 7.335, "c": 14.917, "beta": 123.31}, "sites": [["Rb", "8f", 0.0348, 0.238, 0.453], ["Rb", "8f", 0.1916, 0.0031, 0.9654], ["Gd", "8f", 0.2308, 0.218, 0.7503], ["Ga", "8f", 0.07, 0.1984, 0.7262], ["Si", "8f", 0.0622, 0.2702, 0.9227], ["Si", "8f", 0.1192, 0.1416, 0.1605], ["Si", "8f", 0.1618, 0.4762, 0.2952], ["Si", "8f", 0.1672, 0.472, 0.5081], ["O", "8f", 0.0058, 0.3238, 0.6222], ["O", "8f", 0.0682, 0.1402, 0.8424], ["O", "8f", 0.0738, 0.0116, 0.1681], ["O", "8f", 0.0909, 0.1538, 0.032], ["O", "8f", 0.0977, 0.46, 0.9442], ["O", "8f", 0.1125, 0.3439, 0.2], ["O", "8f", 0.1405, 0.3123, 0.7702], ["O", "8f", 0.1726, 0.295, 0.5752], ["O", "8f", 0.1749, 0.4063, 0.4098], ["O", "8f", 0.187, 0.0778, 0.2255], ["O", "8f", 0.2121, 0.3653, 0.0736], ["O", "8f", 0.2224, 0.4794, 0.2988]]}}, "values": {"formation_energy_eV_per_atom": -2.941, "energy_above_hull_meV_per_atom": 0, "cohesive_energy_eV_per_atom": 6.0, "band_gap_eV": 4.81, "gap_is_direct": true, "least_direct_gap_eV": 4.81, "density_g_per_cm3": 3.78, "volume_Å3_per_atom": 15.42, "magnetic_order": "antiferromagnetic", "kind_of_order_is_decided_in_this_method": false, "net_moment_μB_per_formula_unit": 0.0, "dimensions_of_bonding": 3, "is_polar": false, "nearest_neighbours_Å": {"Si–O": 1.6, "Ga–O": 1.81, "Gd–O": 2.26, "Rb–O": 2.85}, "neighbours": {"Rb1": "10 O at 2.85 to 3.60 Å [1 more O at 4.01 Å]", "Rb2": "10 O at 2.94 to 3.56 Å and 1 Ga at 3.57 Å [1 more O at 3.83 Å]", "Gd": "7 O at 2.26 to 2.71 Å [GdO₇ pentagonal bipyramid]", "Ga": "4 O at 1.81 to 1.84 Å [GaO₄ tetrahedron, angles 104 to 115°]", "Si1, Si2, Si3 and Si4": "4 O at 1.60 to 1.67 Å [SiO₄ tetrahedron, angles 103 to 117°]", "O1 and O3": "1 Si at 1.61 to 1.62 Å, 1 Ga at 1.81 to 1.83 Å (Si–O–Ga 123 to 141°) and 2 Rb at 2.95 to 3.39 Å", "O2": "1 Si at 1.61 Å, 1 Ga at 1.82 Å (Si–O–Ga 129°) and 2 Rb at 2.97 and 3.56 Å", "O4": "2 Si at 1.62 and 1.63 Å (151° apart) and 3 Rb (1 at 3.15, 1 at 3.51 and 1 at 3.60 Å)", "O5": "2 Si at 1.62 and 1.66 Å (137° apart) and 1 Rb at 2.85 Å", "O6": "2 Si at 1.63 and 1.65 Å (130° apart) and 1 Rb at 3.43 Å", "O7": "1 Si at 1.63 Å, 1 Ga at 1.84 Å (Si–O–Ga 133°), 1 Gd at 2.71 Å and 1 Rb at 3.31 Å", "O8 and O11": "1 Si at 1.60 Å, 1 Gd at 2.26 to 2.28 Å and 2 Rb at 2.94 to 3.12 Å", "O9": "2 Si at 1.63 and 1.67 Å (139° apart) and 2 Rb at 3.07 and 3.08 Å", "O10": "1 Si at 1.60 Å, 2 Gd at 2.40 and 2.53 Å and 1 Rb at 3.56 Å", "O12": "1 Si at 1.61 Å, 2 Gd at 2.28 and 2.38 Å and 1 Rb at 2.98 Å"}, "shortest_distances_of_other_pairs_Å": {"Si–Si": 2.97, "Ga–Si": 3.03, "Gd–Si": 3.21, "Rb–Si": 3.59, "Gd–Gd": 3.81}, "lowest_mixture_of_other_formulas": [{"formula": "RbGaSi3O8", "space_group": "P-1", "share_of_atoms": 0.506, "formation_energy_eV_per_atom": -2.796, "structure_is_by_analogy": true}, {"formula": "Rb3GdSi2O7", "space_group": "P6_3/mmc", "share_of_atoms": 0.217, "formation_energy_eV_per_atom": -2.882, "structure_is_by_analogy": true}, {"formula": "Gd2Si2O7", "space_group": "Pnma", "share_of_atoms": 0.183, "formation_energy_eV_per_atom": -3.442, "structure_is_from": "the Materials Project"}, {"formula": "Rb2Ga2Si3O10", "space_group": "C2", "share_of_atoms": 0.094, "formation_energy_eV_per_atom": -2.653, "structure_is_by_analogy": true}], "energy_above_that_mixture_meV_per_atom": -21}, "measured": ["Measured at 298 K: a = 26.962 Å, b = 7.335 Å, c = 14.917 Å and β = 123.31° (Lee et al., Inorganic Chemistry, 2008; COD 4304856). The relaxed volume is 0.1% larger. In the measured cell, the relaxed fractional coordinates put every atom within 0.04 Å of its measured place.", "Measured: volume 15.41 Å³/atom (293 K, diffraction)."], "notes_on_the_results": {"notes": ["The lowest orders that were compared lie within 1 meV per magnetic atom of each other, so in this method the crystal would order only below about 10 K, if at all, unless other pairs of spins couple more strongly.", "Through its 7 O, Gd shares edges with 2 Gd and 1 Si, and corners with 1 Ga and 5 Si. Through its 4 O, Ga shares corners with 1 Gd and 4 Si. Through its 4 O, each Si shares an edge with 0 to 1 Gd, and corners with 0 to 2 Gd, 0 to 2 Ga and 2 Si (Si–O–Si 130 to 151°). That count leaves out Rb.", "The formation energy is relative to bcc Rb, ferromagnetic hcp Gd, α-Ga, diamond Si and O₂ molecules.", "The relaxed crystal is itself among the listed phases, one from the Materials Project, and the Materials Project or the COD lists a sample in its space group.", "The magnetic order is undecided, since the lowest states are too close to rank with confidence.", "The gap depends on the order: in r²SCAN and on the same k-points, another state, with a net moment of 3.5 μB per formula unit, has a gap that is 0.06 eV narrower.", "The band gap is direct, at Γ."]}, "run_times": {"relaxation_and_ground_state": ["The learned potential PET-OMat, first guess at the structure, which DFT may not use (80 atoms): 25 s on 4 vCPUs (AMD EPYC).", "r²SCAN single point, 16 runs (spin-polarised): from 22 s (80 atoms, 12 k-points, light settings) to 2.5 min (80 atoms, 40 k-points) on 16 vCPUs, summing to 15 min.", "r²SCAN relaxation (80 atoms, 9 k-points, spin-polarised, 6 steps): 33 s on 16 vCPUs (AMD EPYC).", "r²SCAN single point with band energies, 2 runs (80 atoms, 40 k-points, spin-polarised): 2.6 min (bands at 11 k-points) and 4.0 min (bands at 33 k-points) on 16 vCPUs (AMD EPYC).", "Together these used 6.0 vCPU-hours."]}}